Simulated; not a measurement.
{"formula": "Mg7Ag2Au2", "space_group": "Imm2", "property": "electric field gradients and quadrupole couplings", "method": {"name": "r²SCAN", "program": "dft", "known_error": "These runs use's own PAW data, which differ from the ground state's."}, "notes": ["The gradients are for atoms at rest. Vzz is the tensor's principal value of largest size. A coupling is the size of eQVzz/h, for the isotope's tabulated quadrupole moment Q (Stone, IAEA, INDC(NDS)-0833, 2021). A site's number counts its element's sites in the structure's order.", "Spin–orbit coupling is left out, which can move the gradients at and beside Au. In our tests it moved some heavy elements' by next to nothing, and Bi's in Bi₂Se₃ by over half."], "caution": "Some of these results are doubtful; see the notes after them.", "structure": {"cell": {"a": 4.505, "b": 12.393, "c": 7.522}, "sites": [["Mg", "2a", 0, 0, 0], ["Mg", "4d", 0, 0.1393, 0.3455], ["Mg", "4d", 0, 0.3346, 0.5741], ["Mg", "4d", 0, 0.3588, 0.1522], ["Ag", "2a", 0, 0, 0.6323], ["Ag", "2b", 0, 0.5, 0.8342], ["Au", "4d", 0, 0.2057, 0.8711]], "relaxed_in": "r²SCAN", "starting_structure": "a calculated one from the Alexandria database"}, "values": {"sites": {"Mg1": {"Vzz_1e21_V_per_m2": -1.75, "asymmetry": 0.94, "isotope": "25Mg", "quadrupole_coupling_size_MHz": 8.44, "highest_NQR_line_MHz": 2.25}, "Mg2": {"Vzz_1e21_V_per_m2": 1.2, "asymmetry": 0.05, "isotope": "25Mg", "quadrupole_coupling_size_MHz": 5.75, "highest_NQR_line_MHz": 1.72}, "Mg3": {"Vzz_1e21_V_per_m2": 1.07, "asymmetry": 0.17, "isotope": "25Mg", "quadrupole_coupling_size_MHz": 5.13, "highest_NQR_line_MHz": 1.53}, "Mg4": {"Vzz_1e21_V_per_m2": 0.59, "asymmetry": 0.1, "isotope": "25Mg", "quadrupole_coupling_size_MHz": 2.83, "highest_NQR_line_MHz": 0.848}, "Ag1": {"Vzz_1e21_V_per_m2": null}, "Ag2": {"Vzz_1e21_V_per_m2": 4.34, "asymmetry": 0.82}, "Au": {"Vzz_1e21_V_per_m2": 5.34, "asymmetry": 0.83, "Vzz_axis": "at 57° to its shortest bond (to Mg)", "isotope": "197Au", "quadrupole_coupling_size_MHz": 70.7, "highest_NQR_line_MHz": 39.2}}}, "ground_state": {"method": "r²SCAN", "program": "dft", "energy_above_hull_meV_per_atom": 25, "magnetic_order": "none"}, "notes_on_the_results": {"notes": ["In 10²¹ V/m², Vzz comes out as −0.39 (asymmetry 0.96) at Ag1. That isn't given as a value, since it changes much with the k-points.", "At Au, a coarser mesh of k-points changes the gradient by 18%.", "By Löwdin's projections in the DFT code, Au's d orbitals hold 9.82 electrons, and dxy + dx²−y² − (dxz + dyz)/2 − dz² is 0.00, with z along the axis of Vzz. These counts move charge from anions to cations, so they compare only between sites with like neighbours, and to about 0.03 electron. A positive imbalance makes Vzz more positive, but uneven p orbitals, which aren't counted, often outweigh it.", "The gradient at Au is less sure than the known error says. Those of linear gold(I) were 11 to 38% too small, and those of square-planar gold(III) up to 1.9 mm/s off, most of all where the measured one is near zero.", "At Mg1, Mg2, Mg3, Mg4 and Ag2, a coarser mesh of k-points may change the gradient by up to a quarter, or by 0.04 × 10²¹ V/m² where it is small.", "Where the asymmetry is near 1, Vzz's sign and axis say little."]}, "run_times": {"this_property": ["r²SCAN single point with electric field gradients (11 atoms, 960 k-points): 2.6 min on 4 vCPUs (Intel Xeon).", "r²SCAN single point with electric field gradients on a coarser k-mesh as a check (11 atoms, 480 k-points): 32 s on 4 vCPUs (Intel Xeon).", "r²SCAN single point (11 atoms, 480 k-points): 22 s on 16 vCPUs (AMD EPYC).", "Together these used 18 vCPU-minutes."]}}